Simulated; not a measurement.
{"formula": "BaPdSb2", "space_group": "Cmcm", "property": "Seebeck coefficient against doping and temperature", "of": {"carriers": "electrons"}, "method": {"name": "Boltzmann equation at a constant relaxation time, on r²SCAN's bands with spin–orbit coupling and without rVV10", "program": "The DFT code and BoltzTraP2 26.3.1", "known_error": "In our tests on six undoped semimetals at 300 K, it had the wrong sign in four, and missed the measured coefficients by 9 to 177 μV/K. In later tests with the DFT code on ScAs and WSi₂, whose bands overlap by over 1 eV, it had the right signs, and missed their small coefficients by up to 7 μV/K. Our only test on a doped crystal whose bands overlap by over 0.1 eV in r²SCAN was Cu₃SbSe₄, which is really a semiconductor, and there it missed measured coefficients by up to 340 μV/K."}, "notes": ["Each mass is that of one parabolic band with as many electrons and the same conductivity or Seebeck coefficient. Those are of the electrons alone, and count the undoped crystal's own among them.", "The values without an axis are for grains of all orientations side by side.", "While one sign of carrier conducts, the coefficient depends on how the relaxation time changes with energy, and not on its length. The second set of values has scattering in proportion to the density of states, which in doped crystals missed measurements by more, nearly always falling short, and sometimes had the wrong sign. Among undoped semimetals it had the measured sign in CoSi, NbP, NbAs, TaAs and ScAs, but on r²SCAN's bands not in Fe₂VAl.", "Doping only moves the Fermi level in the static crystal's bands, which is crude at 10²¹ per cm³. Phonon drag and polarons are left out, and whether the crystal can be so doped or so heated isn't calculated."], "caution": "Some of these results are doubtful; see the notes after them.", "values": {"seebeck_coefficient_microvolt_per_K": null}, "structure": {"cell": {"a": 4.911, "b": 18.561, "c": 4.913}, "sites": [["Ba", "4c", 0, 0.1069, 0.25], ["Pd", "4c", 0, 0.3132, 0.25], ["Sb", "4c", 0, 0.4572, 0.25], ["Sb", "4c", 0, 0.7495, 0.25]], "relaxed_in": "r²SCAN+rVV10", "starting_structure": "a calculated one from the Materials Project"}, "ground_state": {"method": "r²SCAN+rVV10", "program": "dft", "energy_above_hull_meV_per_atom": 0, "magnetic_order": "none"}, "notes_on_the_results": {"notes": ["The interpolation misses further points by about 13 meV, which is more than our check allows. So the figures are only a guide, and aren't counted as this crystal's values.", "The undoped crystal's own electrons and holes change the coefficient by 10 μV/K or more up to 10²¹ per cm³ at 300 K, up to 10²¹ at 600 K and up to 10²¹ at 900 K, and the second set's often at heavier doping and lower temperature too. Those values, of which some even have their sign reversed, hang on the overlap, and on giving electrons and holes the same relaxation time.", "The bands have an overlap of 1.20 eV, against an overlap of 1.18 eV without spin–orbit coupling. A narrow gap or an overlap can change much with the method, and these results with it.", "Within 0.3 eV of their bottom, the conduction bands have minima at a point near k = (0.4, 0, 0) (2 valleys). Here k is in the reciprocal axes of the conventional cell. Valleys with a barrier of under 15 meV between them count as one.", "BoltzTraP2 interpolated the bands from 738 k-points that symmetry leaves distinct, and misses further points in and around the overlap by about 13 meV.", "If the real crystal has a gap, even HSE06 may leave it too narrow or closed, since the structure was relaxed without one, which can move the bonds that set it.", "The undoped values hang on the overlap, and the coefficient above all on the assumption that electrons and holes have the same relaxation time. At 300 and 600 K the two sets disagree even in its sign, so the bands alone don't settle it.", "The highest power factor is sought among the dopings of 10¹⁷ to 10²¹ per cm³ that give the coefficient the carriers' own sign, and leave the Fermi level within 0.5 eV of the overlap. At 300, 600 and 900 K it is still rising at one of those limits. At 300, 600 and 900 K its coefficient is under 100 μV/K in size, so the carriers' own conduction of heat would leave a poor thermoelectric."]}, "run_times": {"this_property": ["r²SCAN single point, 2 runs (8 atoms): 7 s (48 k-points) and 21 s (400 k-points) on 4 vCPUs (AMD EPYC).", "r²SCAN single point with band energies (8 atoms, 216 k-points, bands at 202 k-points): 12 s on 16 vCPUs (AMD EPYC).", "r²SCAN+SOC single point with band energies, 4 runs (8 atoms, 280 k-points): from 39 s (bands at 43 k-points) to 83 s (bands at 264 k-points) on 16 vCPUs (AMD EPYC), summing to 4.2 min.", "BoltzTraP2, band interpolation and Boltzmann transport (8 atoms, 11 bands, 738 irreducible k-points): 17 s on 4 vCPUs (Intel Xeon).", "BoltzTraP2, band interpolation and search for valleys (8 atoms, 11 bands, 738 irreducible k-points): 14 s on 4 vCPUs (Intel Xeon).", "Together these used 74 vCPU-minutes."]}}